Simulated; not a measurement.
{"formula": "Ti5VZn4", "space_group": "P4/mmm", "property": "orbital make-up of the electronic states", "method": {"name": "r²SCAN, with Löwdin's projections of the states", "program": "our DFT code", "known_error": "In our tests on 61 crystals, our DFT code and VASP agreed within 0.05 eV on a centre and 1 point on a share nine times in ten, but another choice of orbitals often changes a share by 10 to 60% of itself, and typically moves a centre by 0.1 eV, or by 0.3 for an early metal's d and 0.7 for a metal's p."}, "notes": ["Our DFT code projects the states on free atoms' orbitals, made orthogonal by Löwdin's method, and our own script averages over energy, so counts and shares are approximate.", "A shell's centre is the mean energy of the middle 80% of its filled states, over all its element's atoms, and its marks are the means around their 10% and 90% points. Its count includes its share of the bonds, so a formally empty shell has one too.", "In our tests against measurement (in arXiv:1505.05245 and arXiv:2007.11150), r²SCAN put the d states of Zn and Cd 1.6 to 3.2 eV too high.", "Energies are from the Fermi level, and states are counted down to −17 eV. A shell may have gaps between its marks, so its centre is a mean and needn't be a level. Weight in a distant band can pull a mark far out, and the centre too.", "Densities of states are of both spins, and are converged to about 5%, except beside narrow peaks and in dips. Those at the Fermi level are averaged over about 0.1 eV, so beside a steep edge they take in its tail.", "The rest of the states lies in shells that aren't named, such as most elements' outer s, or in no orbital, as between the atoms. Most metals' empty p shells aren't projected on, so their neighbours' counts and shares take in part of that weight.", "The remaining notes are on the crystal's structure and ground state.", "r²SCAN can give a metal moments that are too large, or that the real one lacks, and can choose the wrong order."], "structure": {"cell": {"a": 3.136, "c": 15.666}, "sites": [["Ti", "1a", 0, 0, 0], ["Ti", "2g", 0, 0, 0.1984], ["Ti", "2g", 0, 0, 0.3988], ["V", "1d", 0.5, 0.5, 0.5], ["Zn", "2h", 0.5, 0.5, 0.0989], ["Zn", "2h", 0.5, 0.5, 0.2988]], "relaxed_in": "r²SCAN", "starting_structure": "a calculated one from the Alexandria database"}, "values": {"filled_shells": {"Ti 3d": {"electrons_per_atom": 3.1, "centre_eV": -1.38, "lower_mark_eV": -4.1, "upper_mark_eV": -0.3}, "V 3d": {"electrons_per_atom": 3.9, "centre_eV": -1.71, "lower_mark_eV": -2.7, "upper_mark_eV": -0.7}, "Zn 3d": {"electrons_per_atom": 9.9, "centre_eV": -7.27, "lower_mark_eV": -7.5, "upper_mark_eV": -7.0}}, "states_at_the_fermi_level_per_eV_per_atom": 0.42, "mean_states_per_eV_per_atom_in_ranges_from_the_fermi_level": {"−1.5 to 0 eV": 0.89, "−0.3 to 0 eV": 0.63, "0 to 0.3 eV": 0.57, "0 to 1.5 eV": 0.99}, "shares_at_the_fermi_level_percent": {"Ti 3d": 73, "V 3d": 16, "Zn 3d": 1, "the rest": 10}, "states_at_the_fermi_level_per_eV_per_atom_of_its_element": {"Ti 3d": 0.61, "V 3d": 0.67, "Zn 3d": 0.007}}, "ground_state": {"method": "r²SCAN", "program": "our DFT code", "energy_above_hull_meV_per_atom": 16, "magnetic_order": "antiferromagnetic"}, "notes_on_the_results": {"notes": ["Within 1.5 eV of the Fermi level the density of states, per eV and atom and averaged over about 0.1 eV, is highest (1.49) at +1.35 eV. Within 1.5 eV of the Fermi level it is lowest (0.41) at −0.05 eV.", "The remaining notes are on the crystal's structure and ground state.", "Against the structure on which the magnetic orders were first compared, the lowest one's relaxation shifts atoms by up to 0.07 Å."]}, "run_times": {"this_property": ["Our DFT code, r²SCAN single point with density of states (20 atoms, 192 k-points, 1,125-point k-mesh for the density of states, spin-polarised): 66 s on 16 vCPUs (AMD EPYC)."]}}